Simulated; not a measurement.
{"formula": "Ca11Al14O32", "space_group": "C2", "property": "point defect", "of": {"defect": "Co on Al's site", "site": ["Al", "4c", 0.0176, 0.1269, 0.2868]}, "method": {"name": "r²SCAN supercell at one k-point, searched from several starting structures in PBEsol, corrected for its size, and set against HSE06's band edges", "program": "VASP 6.6.1, with our DFT code for the band edges and the permittivity, and pydefect 0.10.1 for the correction", "known_error": "Twenty-nine levels of Ti to Cu, nearly all in tetrahedral semiconductors, were 0.2 eV from measured ones on average, but both in gaps of over 3.5 eV were 0.8 too high; formation energies were 0.5 eV off for Schottky and Frenkel pairs, nearly all in halides, and a like calculation of neutral oxygen vacancies was 0.8 eV off."}, "notes": ["Where Co has a partly filled d or f shell, its levels are less sure, since r²SCAN misplaces such a shell.", "An electron that might trap itself beside it wasn't sought. Only the nearest neighbours are listed, so longer bonds may be left out.", "The remaining notes are on the crystal's structure and ground state.", "The gap in r²SCAN is typically 20 to 30% too narrow, by our tests."], "caution": "Some of these results are doubtful; see the notes after them.", "structure": {"cell": {"a": 16.972, "b": 11.986, "c": 11.945, "beta": 134.74}, "sites": [["Ca", "2a", 0, 0, 0], ["Ca", "2a", 0, 0.4742, 0], ["Ca", "2b", 0, 0.7275, 0.5], ["Ca", "4c", 0.1124, 0.8637, 0.8609], ["Ca", "4c", 0.1338, 0.3558, 0.3882], ["Ca", "4c", 0.2477, 0.1111, 0.6321], ["Ca", "4c", 0.2499, 0.6098, 0.8871], ["Al", "2a", 0, 0.7359, 0], ["Al", "2b", 0, 0.9886, 0.5], ["Al", "4c", 0.017, 0.5936, 0.2498], ["Al", "4c", 0.0176, 0.1269, 0.2868], ["Al", "4c", 0.1255, 0.3592, 0.8735], ["Al", "4c", 0.2263, 0.8772, 0.2124], ["Al", "4c", 0.2325, 0.8434, 0.7496], ["Al", "4c", 0.2492, 0.6098, 0.6251], ["O", "4c", 0.0325, 0.2602, 0.7382], ["O", "4c", 0.0434, 0.4652, 0.8492], ["O", "4c", 0.0556, 0.6449, 0.1548], ["O", "4c", 0.0622, 0.0582, 0.4525], ["O", "4c", 0.0644, 0.6787, 0.748], ["O", "4c", 0.0683, 0.0458, 0.8844], ["O", "4c", 0.0948, 0.8274, 0.034], ["O", "4c", 0.1008, 0.8968, 0.6555], ["O", "4c", 0.1475, 0.5534, 0.436], ["O", "4c", 0.1497, 0.1633, 0.3613], ["O", "4c", 0.1805, 0.4235, 0.2456], ["O", "4c", 0.1918, 0.0145, 0.2232], ["O", "4c", 0.1926, 0.7106, 0.6571], ["O", "4c", 0.2148, 0.4128, 0.8607], ["O", "4c", 0.2174, 0.3052, 0.0659], ["O", "4c", 0.2189, 0.2957, 0.6302]], "relaxed_in": "r²SCAN", "starting_structure": "a calculated one from the Materials Project"}, "values": {"stable_charges": null, "transition_levels": null, "formation_energy_with_fermi_level_at_valence_band_top_eV": null, "formation_energy_with_fermi_level_in_mid_gap_eV": null}, "ground_state": {"method": "r²SCAN", "program": "our DFT code", "energy_above_hull_meV_per_atom": 14, "magnetic_order": "none"}, "notes_on_the_results": {"notes": ["Charges from +2 to −2 were calculated, in a supercell of 57 atoms whose images lie 10.4 Å apart. There, at one mean-value k-point, away from Γ, VASP relaxed 26 defect structures with PBEsol, and then, with r²SCAN, the best at each charge that the defect held. A relaxation stops, often at its first step in the second functional, once it is predicted to gain under 4 meV more in the first or 8 meV in the second, and that gain is counted. One that runs out of steps may have up to 50 meV left. The size correction (after Kumagai and Oba) uses a static permittivity of 5.8 to 6.3 by axis. Of three sites it is on the one that is lowest at a charge of 0, by 0.31 and 0.39 eV in PBEsol. Its other charges were started only there, and on another site its levels may differ. Of the eight sites that Al has, only three were calculated.", "The band edges are HSE06's, by our DFT code, 4.9 eV apart. Aligned by the mean electrostatic potential, HSE06's valence-band top lies 0.75 eV below r²SCAN's, and its conduction-band bottom 0.33 eV above r²SCAN's, whose gap is 3.82 eV with the supercell's settings. Unless it is said below, a deep level stays put while those edges move, so its depth changes by that edge's shift.", "The defect's levels aren't settled, since at a charge of +2 a run didn't finish or didn't settle.", "The study goes on without counting those runs of the defect, so none of the numbers below is settled. That leaves no calculated state at a charge of +2, though one there may be stable. It may lie far lower, so any formation energy below may be far too high, and any charge beyond those that were calculated is a guess. As the Fermi level rises through the gap, the defect's charge goes from +1 to 0, then −1. (+1/0) lies 1.65 eV above the valence-band top and 3.24 eV below the conduction-band bottom. (0/−1) lies 3.71 eV above the valence-band top and 1.18 eV below the conduction-band bottom.", "At a charge of 0, with four unpaired electrons and 78% of the atoms' spin on one Co, it has 4 O at 1.79 to 1.94 Å, where Al had 4 O at 1.73 to 1.79 Å. At a charge of −1, with three unpaired electrons and 90% of the atoms' spin on one Co, it has 4 O at 1.88 to 2.04 Å, where Al had 4 O at 1.73 to 1.79 Å. At a charge of +1, with five unpaired electrons and 68% of the atoms' spin on one Co, it has 4 O at 1.75 to 1.82 Å, where Al had 4 O at 1.73 to 1.79 Å.", "Formation energy, not settled: 0.98 eV with the Fermi level in mid-gap (−0.68 eV at the valence-band top and −0.21 eV at the conduction-band bottom), under the conditions of growth that favour the defect most, with chemical potentials, counted from the elements at 0 K, of −1.13 eV for Co and −6.08 eV for Al, in equilibrium with solid Ca₅Al₆O₁₄ from the Materials Project, solid Co₃O₄ from the Materials Project and solid Ca₂Co₅O₁₀ (structure by analogy). Where the energy is below zero, the defect would form until it had moved the Fermi level. These energies put the crystal 14 meV per atom above its competing phases of other formulas, which is within the functional's error, so it is taken as level with them, which narrows the chemical potentials' range or fixes them.", "At a charge of +1 the defect can capture an electron from the conduction-band bottom, which frees 3.24 eV. Its luminescence isn't settled, since its levels aren't, so these numbers are only for information. The atoms then move, by 1.6 amu^½ Å in mass-weighted distance, and give 1.05 eV to phonons, so the emission peaks at 2.19 eV. Of that relaxation, 0.47 eV is the correction for the cell's size, mostly for the ions' polarisation beyond it. The motion and its forces are only those within the cell. By the forces that set off that motion, the phonons' mean energy is 80 meV, and so the Huang–Rhys factor is 13. That makes the band 0.68 eV wide at half its height in the cold, and 0.71 eV at 300 K. The two states' parabolas cross 1.1 eV up, which is the classical barrier to capture without light. Any error in HSE06's gap passes into these energies."]}, "run_times": {"this_property": ["Our DFT code, r²SCAN single point (57 atoms, 16 k-points): 16 s on 16 vCPUs (AMD EPYC).", "Our DFT code, HSE06 single point (57 atoms, 2×2×2 k-mesh): 3.5 min on 32 vCPUs (AMD EPYC).", "Our DFT code, r²SCAN single point with band energies (57 atoms, 3×3×3 k-mesh, bands at 4 k-points): 28 s on 16 vCPUs (AMD EPYC).", "Our DFT code, r²SCAN DFPT Γ-point phonons, permittivity and Born charges with their ground state (57 atoms, 16 k-points, further k-points of its own for the field's response): 6.4 min on 16 vCPUs (AMD EPYC).", "pydefect, finite-size charge corrections, 25 runs: 2 to 3 s each on 4 vCPUs, summing to 53 s.", "Its runs, timed or not, include those on the perfect crystal, and any on an element, but not those behind its hull of competing phases."]}}